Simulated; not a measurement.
{"material": "amorphous As₄₁Se₅₉", "nominal_atomic_percent": {"As": 41.0, "Se": 59.0}, "how_its_cells_were_made": "A learned potential (a NEP) cooled 6 melts of about 100 atoms (starting temperature 1200 K) at 0.7 K/ps, under 0.3 GPa, and another, PET-MAD, annealed them. VASP, in r²SCAN+rVV10 without spin, then relaxed each glass's atoms and volume at 0 K. The melts were cooled under a load, which was chosen to bring six trial glasses near their measured densities. So fast a quench leaves more disorder than a real glass has, and the composition may really crystallise or unmix.", "cell": "Number 3 of 6. One cell's values scatter about the glass's.", "atoms_in_the_cell": {"As": 40, "Se": 58}, "structure": {"method": "A learned potential's quench, last relaxed in r²SCAN+rVV10 by our DFT code.", "cubic_cell_side_angstrom": 14.136, "positions_angstrom": {"As": [[12.15, 0.24, 7.0], [1.12, 5.6, 12.24], [2.77, 9.41, 2.44], [7.2, 2.79, 3.53], [0.01, 2.65, 2.93], [3.48, 2.49, 1.86], [11.94, 7.87, 6.49], [9.33, 13.72, 13.24], [6.83, 13.56, 12.83], [6.55, 9.62, 7.75], [12.26, 10.82, 8.58], [11.39, 5.93, 1.33], [12.58, 0.54, 11.9], [9.65, 8.65, 2.28], [10.72, 2.79, 14.13], [14.01, 2.01, 6.72], [3.69, 12.91, 1.04], [4.95, 13.5, 7.44], [13.68, 6.55, 9.46], [3.1, 3.31, 7.91], [1.93, 11.78, 4.61], [6.23, 4.14, 9.72], [1.55, 12.72, 11.8], [9.07, 5.56, 11.67], [5.72, 5.68, 4.6], [8.99, 12.36, 1.16], [11.05, 0.14, 3.42], [1.81, 13.67, 7.21], [13.4, 5.06, 4.86], [13.69, 10.03, 12.62], [9.73, 2.5, 10.87], [4.32, 6.84, 8.19], [8.76, 9.84, 5.19], [9.01, 10.88, 10.26], [7.66, 14.01, 9.23], [6.28, 7.99, 10.87], [2.75, 8.2, 10.72], [10.47, 9.16, 13.0], [4.64, 10.69, 12.74], [0.85, 3.4, 13.5]], "Se": [[1.35, 3.88, 4.61], [3.24, 0.02, 9.1], [13.0, 13.67, 4.81], [12.17, 2.68, 10.88], [11.11, 12.13, 2.29], [3.56, 13.58, 12.82], [0.81, 3.19, 8.67], [8.42, 8.25, 6.97], [4.72, 8.58, 6.56], [12.47, 1.13, 0.19], [10.66, 3.78, 2.18], [3.27, 3.22, 13.66], [6.52, 5.79, 8.02], [10.0, 11.51, 8.15], [10.96, 11.17, 11.63], [2.21, 11.29, 6.99], [7.8, 5.12, 3.46], [0.14, 12.14, 13.67], [11.56, 7.54, 8.87], [8.96, 2.29, 5.11], [0.31, 4.53, 1.42], [3.8, 4.13, 10.09], [0.0, 6.84, 6.31], [1.68, 6.9, 0.06], [9.45, 4.49, 9.57], [0.7, 9.96, 3.54], [6.66, 1.07, 11.07], [9.24, 6.96, 0.62], [5.07, 0.67, 1.64], [7.54, 8.65, 3.47], [4.03, 10.95, 3.85], [12.18, 3.49, 6.3], [12.76, 10.14, 6.33], [8.63, 10.19, 0.14], [2.68, 7.28, 3.54], [5.52, 11.38, 0.88], [12.44, 9.35, 0.38], [6.51, 1.17, 7.54], [5.28, 3.32, 4.94], [11.25, 6.98, 3.46], [1.86, 9.0, 13.13], [8.72, 8.21, 10.73], [0.87, 8.6, 9.31], [9.86, 0.78, 9.16], [1.58, 1.03, 2.19], [0.75, 0.82, 11.34], [3.64, 0.23, 5.63], [3.07, 5.47, 6.66], [3.75, 10.19, 10.12], [6.62, 5.55, 11.77], [8.77, 1.45, 0.54], [5.61, 8.44, 13.11], [13.34, 13.01, 8.58], [9.17, 14.1, 4.92], [6.46, 11.63, 11.42], [4.5, 6.15, 2.55], [7.0, 11.28, 6.04], [13.04, 6.5, 11.83]]}}, "density": {"method": "The volume that VASP's r²SCAN+rVV10 gave after the learned potential's quench.", "known_error": "It was about 4% under the measured density in 32 chalcogenide glasses and films.", "g_per_cm3": 4.45}, "thermal_conductivity": {"method": "Calculated by the harmonic theory of Allen and Feldman, in r²SCAN+rVV10 without spin, by our plane-wave PAW DFT code. That relaxed the cell's atoms again at its volume, to 0.003 eV/Å, and found its force constants by perturbation theory, at 300 eV and Γ. They were interpolated to 4×4×4 wavevectors, with the long-ranged forces of the Born charges. A mode's diffusivity sums its couplings to the others by the heat flux, and we gave that sum's delta function a Gaussian's standard deviation of 0.38 meV, which is four spacings of the lower half of the modes. The modes have Bose–Einstein statistics, and the structure is frozen at every temperature. Anharmonicity, the long free paths of sound waves, any electrons' heat and a film's interfaces are left out.", "known_error": "It usually reads low, and it failed its check on changes. For about 35 chalcogenide glasses and films at room temperature, it gave a median of about 0.75 of the measured value, and 0.6 to 1.15 for eight in ten. Most bulk selenides read about 0.7, as did Ge₂Sb₂Te₅, the best-measured film, while one laboratory's films and two Te-rich glasses mostly read high. It followed the changes among bulk Ge–Ga–Se glasses, but among like tellurides it did worse than assuming none. Other temperatures are unchecked, and many such glasses soften or crystallise below 600 K.", "at_300_k_w_per_m_k": 0.173, "along_x_y_and_z_at_300_k_w_per_m_k": [0.172, 0.201, 0.147], "by_temperature_w_per_m_k": {"100 K": 0.154, "150 K": 0.165, "200 K": 0.169, "250 K": 0.172, "300 K": 0.173, "400 K": 0.175, "500 K": 0.175, "600 K": 0.176}}, "dielectric_response": {"method": "Perturbation theory in r²SCAN+rVV10 by our DFT code, on one shifted k-point, with the ions' part from the harmonic modes at Γ. One soft mode can dominate that part in a cell.", "known_error": "These weren't checked against measurements, and defect levels in a quenched cell's gap can inflate them. In 99 chalcogenide cells the electronic constant was a median 6% above that of a method in VASP, and the static one 9%. In this cell, the program warned that the k-points may be too few for this response.", "electronic_dielectric_constant": 9.53, "static_dielectric_constant": 16.5, "mean_born_charges_e": {"As": 1.79, "Se": -1.23}}, "run_times": ["r²SCAN+rVV10 relaxation, perturbation theory with a field and Allen–Feldman sums in our DFT code (98 atoms): 1,166 s on 16 vCPUs (AMD EPYC)."]}